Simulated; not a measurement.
{"formula": "NiPt", "space_group": "Cm", "property": "band gap", "method": {"name": "HSE06, without phonons or spin–orbit coupling", "program": "dft", "known_error": "In our tests HSE06 closed several narrow gaps, of up to 0.3 eV, and an optical one of 0.75 eV. A zero can also be false where the real crystal has a lower symmetry."}, "notes": ["The remaining notes are on the crystal's structure and ground state.", "r²SCAN can give a metal moments that are too large, or that the real one lacks, and can choose the wrong order."], "caution": "The crystal's structure or ground state is in some doubt; see the notes after the results.", "structure": {"cell": {"a": 8.807, "b": 2.705, "c": 7.324, "beta": 114.31}, "sites": [["Ni", "2a", 0, 0, 0], ["Ni", "2a", 0.0038, 0, 0.4948], ["Ni", "2a", 0.3452, 0, 0.1724], ["Pt", "2a", 0.344, 0, 0.6644], ["Pt", "2a", 0.6618, 0, 0.3167], ["Pt", "2a", 0.6761, 0, 0.8504]], "relaxed_in": "r²SCAN", "starting_structure": "a calculated one from the Alexandria database"}, "values": {"band_gap_eV": 0.0}, "measured": ["Measured on Pt0.5Ni0.5 (alloy, disordered fcc, Fm-3m): band gap 0 eV (a metal, no gap)."], "ground_state": {"method": "r²SCAN", "program": "dft", "energy_above_hull_meV_per_atom": 39, "band_gap_eV": 0.0, "band_gap_with_spin_orbit_eV": 0.0, "magnetic_order": "ferromagnetic"}, "notes_on_the_results": {"notes": ["Neither spin has a gap at the Fermi level in HSE06.", "The remaining notes are on the crystal's structure and ground state.", "The crystal's relaxation moved far from the starting structure.", "The crystal lies 39 meV per atom above another structure of this formula, one from the Materials Project in space group P4/mmm."]}, "run_times": {"this_property": ["HSE06 single point with band energies (6 atoms, 225 k-points, bands at 16 k-points, spin-polarised): 1.8 min on 16 vCPUs (AMD EPYC).", "HSE06 single point (6 atoms, 225 k-points, spin-polarised): 61 s on 16 vCPUs (AMD EPYC).", "Together these used 44 vCPU-minutes."]}}